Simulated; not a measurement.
{"series": "Adatoms on Cu(111) with Ru in a quarter of its top layer", "what_changes": "the adatom", "about": "These values are gathered from the members' own records, and the series may have further members that aren't given here. A pair of members is compared in the methods that have both. The methods disagree on it if two put it in opposite orders, each by more than any stated margin, and it's otherwise too close to tell if one is within that margin. Signs are counted likewise. A percentage is null where the mean size is within the margin. Agreement between methods doesn't show that they're right.", "quantities": [{"quantity": "barrier for hopping, in the easiest direction, in eV", "methods_and_checks": ["Plane-wave PAW in the DFT code. Sites and paths were searched on a learned potential that was corrected to each member's first method, and were converged in every semilocal one, while any hybrid's values are single points. A barrier for hopping is the highest saddle on the lowest route that was found from the adatom's lowest site to a copy of it, less that site's energy. On flat faces, mostly of metals, r²SCAN+rVV10's barriers have a median error of 26% against 87 measurements, which misses our mark of 20%. No strained, capped, alloyed or partly covered metal was among them."], "members": [{"member": "Co", "note": "Its own record lists a doubt.", "PBEsol": 0.638, "r²SCAN+rVV10": 0.323, "RPBE": 0.652}, {"member": "Cu", "note": "Its own record lists a doubt.", "PBEsol": 0.138, "r²SCAN+rVV10": 0.083, "RPBE": 0.165}, {"member": "W", "note": "Its own record lists a doubt, and the adatom is only metastable on the surface. A rearranged structure has an adsorption energy of -6.70 eV in PBEsol.", "PBEsol": 0.419, "r²SCAN+rVV10": 0.531, "RPBE": 0.567}], "agreement": {"margin": 0.02, "all methods": {"on_each_member's_sign": {"agree": 3, "disagree": 0}, "on_each_pair's_order": {"agree": 2, "disagree": 1}}, "r²SCAN+rVV10 against PBEsol": {"on_each_member's_sign": {"agree": 3, "disagree": 0}, "on_each_pair's_order": {"agree": 2, "disagree": 1}, "mean_difference": -0.086, "mean_absolute_difference_as_percent_of_the_mean_size": 40.3, "mean_absolute_difference_in_changes_between_members_as_percent_of_their_mean_size": 85.4}, "RPBE against PBEsol": {"on_each_member's_sign": {"agree": 3, "disagree": 0}, "on_each_pair's_order": {"agree": 3, "disagree": 0}, "mean_difference": 0.063, "mean_absolute_difference_as_percent_of_the_mean_size": 15.8, "mean_absolute_difference_in_changes_between_members_as_percent_of_their_mean_size": 26.8}}}, {"quantity": "adsorption energy, in eV", "methods_and_checks": ["Plane-wave PAW in the DFT code. Sites and paths were searched on a learned potential that was corrected to each member's first method, and were converged in every semilocal one, while any hybrid's values are single points. An adsorption energy is from the clean slab and the free atom, and is negative where the atom binds. Against 26 measured adsorption energies of metal atoms, nearly all on metals, r²SCAN+rVV10's median error is 26% (0.53 eV; always guessing the measured median gives 15%), and it binds too strongly in 21. That misses our mark of 10%."], "members": [{"member": "Co", "note": "Its own record lists a doubt.", "PBEsol": -4.082, "r²SCAN+rVV10": -3.521, "RPBE": -3.049}, {"member": "Cu", "note": "Its own record lists a doubt.", "PBEsol": -3.238, "r²SCAN+rVV10": -3.235, "RPBE": -2.446}, {"member": "Mo", "note": "Its own record lists a doubt, and the adatom is only metastable on the surface. A rearranged structure has an adsorption energy of -5.09 eV in PBEsol.", "PBEsol": -4.677, "r²SCAN+rVV10": -3.685, "RPBE": -3.583}, {"member": "Ru", "note": "Its own record lists a doubt, and the adatom is only metastable on the surface. A rearranged structure has an adsorption energy of -5.34 eV in PBEsol.", "PBEsol": -5.104, "r²SCAN+rVV10": -4.281, "RPBE": -3.793}, {"member": "W", "note": "Its own record lists a doubt, and the adatom is only metastable on the surface. A rearranged structure has an adsorption energy of -6.70 eV in PBEsol.", "PBEsol": -5.82, "r²SCAN+rVV10": -4.938, "RPBE": -4.671}], "agreement": {"margin": 0.02, "all methods": {"on_each_member's_sign": {"agree": 5, "disagree": 0}, "on_each_pair's_order": {"agree": 10, "disagree": 0}}, "r²SCAN+rVV10 against PBEsol": {"on_each_member's_sign": {"agree": 5, "disagree": 0}, "on_each_pair's_order": {"agree": 10, "disagree": 0}, "mean_difference": 0.652, "mean_absolute_difference_as_percent_of_the_mean_size": 14.2, "mean_absolute_difference_in_changes_between_members_as_percent_of_their_mean_size": 37.2}, "RPBE against PBEsol": {"on_each_member's_sign": {"agree": 5, "disagree": 0}, "on_each_pair's_order": {"agree": 10, "disagree": 0}, "mean_difference": 1.08, "mean_absolute_difference_as_percent_of_the_mean_size": 23.5, "mean_absolute_difference_in_changes_between_members_as_percent_of_their_mean_size": 18.7}}}]}